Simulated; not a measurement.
{"formula": "LaBi3", "space_group": "Cmcm", "property": "electric field gradients and quadrupole couplings", "method": {"name": "r²SCAN+rVV10", "program": "dft", "known_error": "In our tests on 74 crystals, 83 quadrupole couplings of various elements lay typically 10% from the measured ones, and within 25% four times in five, though small ones can be far off."}, "notes": ["The gradients are for atoms at rest. Vzz is the tensor's principal value of largest size. A coupling is the size of eQVzz/h, for the isotope's tabulated quadrupole moment Q (Stone, IAEA, INDC(NDS)-0833, 2021, and for Bi arXiv:2503.19488). A site's number counts its element's sites in the structure's order. The gradients are calculated with harder PAW data than usual, which can change the gradients at elements other than Bi by about a tenth.", "Spin–orbit coupling is left out, which can move the gradients at and beside Bi. In our tests it moved some heavy elements' by next to nothing, and Bi's in Bi₂Se₃ by over half."], "caution": "Some of these results are doubtful; see the notes after them.", "structure": {"cell": {"a": 4.668, "b": 23.738, "c": 4.679}, "sites": [["La", "4c", 0, 0.0726, 0.25], ["Bi", "4c", 0, 0.4462, 0.25], ["Bi", "4c", 0, 0.6822, 0.25], ["Bi", "4c", 0, 0.8177, 0.25]], "relaxed_in": "r²SCAN+rVV10", "starting_structure": "a calculated one from the Alexandria database"}, "values": {"sites": {"La": {"Vzz_1e21_V_per_m2": 5.4, "asymmetry": 0.32, "isotope": "139La", "quadrupole_coupling_size_MHz": 26.9, "highest_NQR_line_MHz": 5.7}, "Bi1": {"Vzz_1e21_V_per_m2": 76.0, "asymmetry": 0.38, "Vzz_axis": "along b", "isotope": "209Bi", "quadrupole_coupling_size_MHz": 776, "highest_NQR_line_MHz": 128}, "Bi2": {"Vzz_1e21_V_per_m2": 21.3, "asymmetry": 0.26, "Vzz_axis": "along c", "isotope": "209Bi", "quadrupole_coupling_size_MHz": 217, "highest_NQR_line_MHz": 36.0}, "Bi3": {"Vzz_1e21_V_per_m2": 21.5, "asymmetry": 0.59, "Vzz_axis": "along a", "isotope": "209Bi", "quadrupole_coupling_size_MHz": 220, "highest_NQR_line_MHz": 35.6}}}, "ground_state": {"method": "r²SCAN+rVV10", "program": "dft", "energy_above_hull_meV_per_atom": 75, "magnetic_order": "none"}, "notes_on_the_results": {"notes": ["By Löwdin's projections, Bi1's p orbital along the axis of Vzz holds 0.97 electrons, and the two across it 1.24 each on average; Bi2's p orbital along the axis of Vzz holds 1.01 electrons, and the two across it 1.07 each on average; Bi3's p orbital along the axis of Vzz holds 1.01 electrons, and the two across it 1.08 each on average. These counts move charge from anions to cations, so they compare only between sites with like neighbours, and to about 0.03 electron. In our tests such counts followed large changes of a gradient, but not always those of about 10%.", "At La, a coarser mesh of k-points may change the gradient by up to a quarter, or by 0.04 × 10²¹ V/m² where it is small.", "The remaining notes are on the crystal's structure and ground state.", "Another structure of this formula, one from the Materials Project in space group Pm-3m, lies 47 meV per atom below the crystal."]}, "run_times": {"this_property": ["r²SCAN+rVV10 single point with electric field gradients, 2 runs (8 atoms, 800 eV cutoff): 94 s (720 k-points) and 2.1 min (1,620 k-points) on 16 vCPUs (Intel Xeon).", "r²SCAN+rVV10 single point (8 atoms, 432 k-points): 18 s on 16 vCPUs (Intel Xeon).", "Together these used 63 vCPU-minutes."]}}